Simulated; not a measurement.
{"formula": "EuIrGeH", "space_group": "P4/nmm", "property": "relaxed structure and formation energy", "method": {"name": "r²SCAN", "program": "dft", "known_error": "On compounds other than oxides and halides in our tests, it missed measured formation enthalpies by 0.06 eV per atom and volumes by 1.6% on average. Its competing phases and elements may have used any of our builds. Put on one zero, their energies agreed within 0.13 meV per atom in nine of ten, but about one magnetic run in fifty ended in another state."}, "notes": ["A learned potential took the relaxation's first steps, and DFT finished it. No distortion of lower symmetry was looked for, except any that an order of spins or orbitals brings, so the crystal may be unstable against one.", "The values with spin–orbit coupling rest on a further run, with no atom moved and the spins started along c. All the others leave it out.", "The hull is built from a list of measured and predicted phases of these elements, in the same method. Most of those were relaxed by a learned potential and then loosely by DFT, which in a few left the potential's cell as it was.", "In our tests the cohesive energies of 22 transition metals missed by 0.4 eV per atom on average, and a compound carries its elements' errors in proportion.", "The states at the Fermi level are averaged over about 0.1 eV.", "The formation energy leaves out zero-point energy, which matters with so much hydrogen.", "Our list of phases has no other structure of this formula, so none was compared.", "r²SCAN puts Eu's filled 4f levels too high, which narrows the gap of a compound of divalent Eu or closes it, and its volume can be 5% too small. It also binds trivalent Eu too weakly, by about 0.6 eV for each Eu atom beyond its usual error, in our test against measurement.", "r²SCAN can choose the wrong magnetic order in a metal."], "caution": "Some of these results are doubtful; see the notes after them.", "values": {"formation_energy_eV_per_atom": -0.771, "energy_above_hull_meV_per_atom": 0, "cohesive_energy_eV_per_atom": 4.65, "band_gap_eV": 0.0, "states_at_fermi_level_per_eV_per_atom": 0.67, "unenhanced_sommerfeld_coefficient_mJ_per_K2_per_mol_of_atoms": 1.57, "density_g_per_cm3": 10.4, "volume_Å3_per_atom": 16.68, "magnetic_order": "ferromagnetic", "kind_of_order_is_decided_in_this_method": true, "net_moment_μB_per_formula_unit": 6.78, "formation_energy_with_spin_orbit_eV_per_atom": -0.765, "band_gap_with_spin_orbit_eV": 0.0, "states_at_fermi_level_with_spin_orbit_per_eV_per_atom": 0.9, "dimensions_of_bonding": 3, "is_polar": false, "nearest_neighbours_Å": {"Eu–H": 2.39, "Ir–Ge": 2.46}, "neighbours": {"Eu": "4 H at 2.39 Å, 4 Ge at 3.22 Å, 4 Ir at 3.40 Å and 4 Eu at 3.80 Å [1 more Ge at 3.80 Å]", "Ir": "4 Ge at 2.46 Å, 4 Ir at 2.92 Å and 4 Eu at 3.40 Å", "Ge": "4 Ir at 2.46 Å and 4 Eu at 3.22 Å [1 more Eu at 3.80 Å]", "H": "4 Eu at 2.39 Å [HEu₄ tetrahedron, angles 105 to 119°]"}, "shortest_distances_of_other_pairs_Å": {"Ge–Ge": 3.97}, "lowest_mixture_of_other_formulas": [{"formula": "EuIr2Ge2", "space_group": "I4/mmm", "share_of_atoms": 0.5, "formation_energy_eV_per_atom": -0.778, "structure_is_from": "the Materials Project"}, {"formula": "Eu2IrH5", "space_group": "I4mm", "share_of_atoms": 0.4, "formation_energy_eV_per_atom": -0.684, "structure_is_from": "OQMD"}, {"formula": "EuGe", "space_group": "Cmcm", "share_of_atoms": 0.1, "formation_energy_eV_per_atom": -0.809, "structure_is_from": "the Materials Project"}], "energy_above_that_mixture_meV_per_atom": -28}, "structure": {"origin_choice": 2, "cell": {"a": 4.123, "c": 7.849}, "sites": [["Eu", "2c", 0.25, 0.25, 0.3452], ["Ir", "2a", 0.75, 0.25, 0], ["Ge", "2c", 0.25, 0.25, 0.8287], ["H", "2b", 0.75, 0.25, 0.5]], "relaxed_in": "r²SCAN", "before_relaxation": {"source": "a guess, made by putting other elements into another crystal's structure, and relaxing or resizing it with learned potentials", "space_group": "P4/nmm", "origin_choice": 2, "cell": {"a": 4.131, "c": 7.711}, "sites": [["Eu", "2c", 0.25, 0.25, 0.347], ["Ir", "2a", 0.75, 0.25, 0], ["Ge", "2c", 0.25, 0.25, 0.8253], ["H", "2b", 0.75, 0.25, 0.5]]}}, "notes_on_the_results": {"notes": ["Through its 4 H, Eu shares edges with 4 Eu, and corners with 4 Eu (Eu–H–Eu 119°). That count leaves out Ir and Ge.", "The formation energy is relative to distorted bcc Eu (antiferromagnetic in r²SCAN), fcc Ir, diamond Ge and H₂ molecules.", "The relaxed crystal is itself among the listed phases, one built by analogy with a form of LaIrGeH.", "Spin–orbit coupling's change in the states at the Fermi level is so large that it may come from a sharp peak in the density of states, and is then unreliable."]}, "run_times": {"relaxation_and_ground_state": ["The learned potential PET-OMat, first guess at the structure, which DFT may not use (8 atoms): 8 s on 4 vCPUs (AMD EPYC).", "r²SCAN single point, 6 runs (8 atoms, spin-polarised): from 11 s (64 k-points) to 23 s (720 k-points) on 4 vCPUs, summing to 1.7 min.", "r²SCAN single point, 6 runs (spin-polarised): from 7 s (16 atoms, 192 k-points, light settings) to 71 s (32 atoms, 96 k-points, light settings) on 16 vCPUs, summing to 2.5 min.", "r²SCAN relaxation (8 atoms, 294 k-points, spin-polarised, 5 steps): 14 s on 16 vCPUs (Intel Xeon).", "r²SCAN single point with band energies (8 atoms, 720 k-points, bands at 165 k-points, spin-polarised): 13 s on 16 vCPUs (Intel Xeon).", "r²SCAN single point with density of states (8 atoms, 128 k-points, 1,024-point k-mesh for the density of states, spin-polarised): 19 s on 4 vCPUs (Intel Xeon).", "r²SCAN+SOC single point with density of states (8 atoms, 128 k-points, 1,024-point k-mesh for the density of states): 19 s on 16 vCPUs (Intel Xeon).", "Together these used 60 vCPU-minutes."]}}